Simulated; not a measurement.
{"formula": "Ba5ScTi4O15", "space_group": "Cm", "property": "vacancy", "of": {"defect": "Ti vacancy", "site": ["Ti", "2a", 0.0992, 0, 0.4639], "charge": 0}, "method": {"name": "r²SCAN supercell, relaxed in a fixed cell", "program": "dft", "known_error": "In 25 pure metals the vacancy's energy was 0.3 eV from the measured one on average and up to 1.1 eV off; no alloy or metallic compound was checked, and of magnetic compounds only two oxides, whose O vacancies were 0.3 and 0.9 eV too high."}, "notes": ["It is in a ferromagnetic supercell of 100 atoms that repeats every 10.0 Å.", "In the compound the chemical potential of Ti is at most its element's, and wherever it is lower, the vacancy costs less by as much.", "An element's sites are numbered in the order in which the structure lists them.", "The remaining notes are on the crystal's structure and ground state.", "Without a U, r²SCAN can turn an insulating oxide or halide with moments into a metal.", "r²SCAN can give a metal moments that are too large, or that the real one lacks, and can choose the wrong order."], "caution": "The crystal's structure or ground state is in some doubt; see the notes after the results.", "values": {"formation_energy_with_its_atom_put_in_its_element_eV": 11.99, "the_same_with_no_atom_moved_eV": 16.91, "element_as": "ω-Ti (space group P6/mmm, lower in r²SCAN than its usual form)", "change_of_net_moment_muB": -1.4}, "structure": {"cell": {"a": 28.429, "b": 5.679, "c": 4.127, "beta": 90.08}, "sites": [["Ba", "2a", 0, 0, 0], ["Ba", "2a", 0.1991, 0, 0.9861], ["Ba", "2a", 0.3995, 0, 0.9973], ["Ba", "2a", 0.6, 0, 0.9905], ["Ba", "2a", 0.7991, 0, 0.9869], ["Sc", "2a", 0.8995, 0, 0.4964], ["Ti", "2a", 0.0992, 0, 0.4639], ["Ti", "2a", 0.2998, 0, 0.4665], ["Ti", "2a", 0.4992, 0, 0.5278], ["Ti", "2a", 0.7, 0, 0.4657], ["O", "2a", 0.1003, 0, 0.021], ["O", "2a", 0.297, 0, 0.0204], ["O", "2a", 0.5019, 0, 0.9766], ["O", "2a", 0.6989, 0, 0.024], ["O", "2a", 0.8996, 0, 0.9967], ["O", "4b", 0.0519, 0.247, 0.4976], ["O", "4b", 0.1495, 0.2501, 0.5064], ["O", "4b", 0.2473, 0.253, 0.507], ["O", "4b", 0.3457, 0.2389, 0.5023], ["O", "4b", 0.4534, 0.239, 0.4924]], "relaxed_in": "r²SCAN", "starting_structure": "a guess, made by putting other elements into another crystal's structure, and relaxing or resizing it with learned potentials"}, "ground_state": {"method": "r²SCAN", "program": "dft", "energy_above_hull_meV_per_atom": 19, "magnetic_order": "ferromagnetic", "kind_of_order_is_decided_in_this_method": false}, "notes_on_the_results": {"notes": ["Of the sites that DFT relaxed, the cheapest is Ti1.", "Relaxing moves the nearest atoms: 5 O by between 0.89 Å inwards and 0.40 Å outwards. The distances that shorten by 0.4 Å or more, to under 3.6 Å, are 1 O–Ti from 2.30 to 1.75 Å, 2 O–O from 2.78 to 1.27 Å, 2 O–O from 2.82 to 2.20 Å and 2 O–O from 3.96 to 2.54 Å.", "A learned potential (PET-OMat) gave DFT its first guesses. It also pushed the atoms around this vacancy to look for other minima, and the lowest that it reached in that way led DFT to the form that counts. Such a search can miss a still lower one. Also relaxed: Ti4 from a pushed guess, 0.08 eV higher (its largest move is O's 0.95 Å and its shortest new contact is O–O at 1.24 Å); Ti2 from a pushed guess, 0.35 eV higher (its largest move is O's 1.88 Å and its shortest new contact is O–O at 1.27 Å); Ti3 from a pushed guess, 0.35 eV higher (its largest move is O's 1.85 Å and its shortest new contact is O–O at 1.27 Å); Ti1 from the undistorted crystal, 3.07 eV higher; Ti4 from the undistorted crystal, 3.15 eV higher; Ti3 from the undistorted crystal, 3.41 eV higher; Ti2 from the undistorted crystal, 3.49 eV higher. Part of that comparison is only on the relaxation's coarser k-points.", "The remaining notes are on the crystal's structure and ground state.", "The magnetic order is undecided, since the lowest states are too close to rank with confidence.", "The ground state's Fermi level lies about 0.4 eV below a gap of about 2.5 eV, with 1 hole between them for every 25 atoms. A functional without exact exchange, or a high symmetry, can spread out a carrier that the real crystal traps."]}, "run_times": {"this_property": ["The learned potential PET-OMat, relaxations of a supercell with a vacancy (99 atoms, 4 defect positions): 3.8 min on 16 vCPUs (AMD EPYC).", "r²SCAN relaxation in a fixed cell, 9 runs (18 k-points, spin-polarised): from 4.5 min (100 atoms, 8 steps) to 23 min (99 atoms, 24 steps) on 16 vCPUs (AMD EPYC), summing to 1.8 h.", "r²SCAN single point, 6 runs (spin-polarised): from 39 s (25 atoms, 72 k-points) to 22 min (99 atoms, 18 k-points) on 16 vCPUs, summing to 48 min.", "r²SCAN single point, 2 runs (99 atoms, 120 k-points, spin-polarised): 8.4 to 9.8 min each on 32 vCPUs (AMD EPYC).", "Together these used 52 vCPU-hours.", "Its runs, timed or not, include those on the perfect crystal, but not any shared ones behind its element's energy."]}}